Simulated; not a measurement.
{"property": "capture of carriers at a defect's level", "host": "zinc-blende GaP", "formula": "GaP", "space_group": "F-43m", "defect": "a vacancy of Ga", "symbol": "v_Ga", "level": "(-1/-2)", "series": ["Capture at the levels of v_Ga in zinc-blende GaP", "Capture at the (-1/-2) level of v_Ga in zinc-blende GaP, alone and with a neighbouring defect", "Capture at the (-1/-2) level of defects on a site of Ga in zinc-blende GaP", "Capture at the (-1/-2) level of a vacancy on a cation's site, in several hosts"], "method": "Every value is calculated by DFT, and not measured, in our plane-wave PAW DFT code. Each is under its method's name: the screened hybrid HSE06; DD-r²SCAN, which is r²SCAN with a share of 1/ε∞ = 0.107 of unscreened exact exchange; the middle-range hybrid HISS; or plain r²SCAN, whose gap is too narrow. The cell has 216 sites, on r²SCAN's lattice, with one mean-value k-point and smooth cutoffs centred on 300 eV (HSE06 and HISS) and 360 eV (DD-r²SCAN and r²SCAN). Each charge's start came from a search of many sites, shapes and spins in r²SCAN and HSE06, on an earlier build. HSE06 relaxed those starts. To find two states that a downhill path joins, one charge's structure is then given the other charge and relaxed. Each method relaxed both states at those spins, and followed each along the line through the minima, with closed shells kept unpolarised. Lower electronic states were searched for at both minima's structures, and not at the other points. The points take a looser SCF tolerance than the default, which moved a test's energy by under 0.2 meV. Where the carrier leaves its orbital on the defect, the difference of the two curves is extended as a straight line. Levels have Kumagai and Oba's correction (Phys. Rev. B 89, 195205), and count from that method's own band edges. The ions beyond the cell are added, as a second vibration that a point charge displaces, to the relaxation energies, Huang–Rhys factors, light, barriers and cross-sections. Cross-sections follow Alkauskas, Yan and Van de Walle (Phys. Rev. B 90, 075202), on each method's anharmonic curves. All take HSE06's electron–phonon coupling with the bands within 26 meV of the edge, uncorrected for the cell's charge, and a point charge's Sommerfeld factor at HSE06's harmonic mean mass. That analysis is by our own code. There is no spin–orbit coupling, dispersion term, vibrational entropy or narrowing of the gap by vibrations.", "lab_check": {"result": "This kind missed most of the marks that were set before it was compared with measurements. Only its levels passed. The figures are HSE06's, mostly for Si, Ge and GaN, and no gate oxide or silicon nitride was checked.", "levels": "Passed in HSE06 and DD-r²SCAN, and missed in the other two. 55 of 57 were found, and missed by 0.13 eV on average (10% of the gap), and by up to 0.67. DD-r²SCAN's missed by 0.13, HISS's by 0.18 and r²SCAN's by 0.28. Differences within a host missed by 0.14 eV, which is 90% of their mean size, though those over 0.2 eV had the right sign in 93% of pairs. The only three in oxides (Ga₂O₃ and ZnO) were all about 0.4 eV too shallow (34 to 71% of their depth). HSE06's gaps of GaN and AlN are 8% too narrow, and the other hybrids' 5 to 16% too wide. Oxides' gaps may be further off.", "relaxation_energies": "Missed. 20 were too large by 0.17 eV on average (53% of the measured mean), as an offset and not a factor, and the other hybrids' were larger still. In GaN about 0.07 eV of that comes from how the measured ones are defined. Changes within a host were good to 28%, and those over 0.1 eV had the right sign in 96% of pairs. Ten phonon energies were 37% too low, largely as they leave out the ions beyond the cell.", "light": "Missed. All 16 energies were too low, by 0.45 eV on average (17%; DD-r²SCAN's missed by 12% and HISS's by 11%) and by up to 1.3 in ZnO, though changes over 0.2 eV within a host all had the right sign. Ten widths in GaN were within 11% on average, but their order was unreliable.", "cross_sections": "Missed badly. 30 of 44 got a value. The 16 that release under three times their relaxation energy were off by a median factor of 10, and by up to 10⁵. The other 14 were off by a median factor of about 6,000, and by up to 10¹⁰ or more, nearly all too low, as were all 7 at attractive centres.", "barriers": "Missed. The cross-sections' own had a value for only 11, which missed by 0.02 eV on average, or as much as their size. Of the 16 classical barriers on the curves, 8 were under 0.1 eV, and the rest were 0.12 to 2.3 eV. So a high barrier or a small cross-section here doesn't show that the real capture is slow."}, "known_error": "A random sample, of 69 levels of 25 defects, was repeated in HSE06 in a cell about twice as large, at one k-point. In gaps over 2 eV the levels moved by 0.3% of the gap on average, the relaxation energies by 1.5% of their mean and the barriers by 5% of theirs. In narrower gaps those were 1.3%, 7% and 27%, the last mostly in a few cases. Cross-sections typically moved under twofold, but at worst by over 10⁵ (in Ge). By the later, fuller set of those repeats, about one in nine distances between the minima, and one in seven Huang–Rhys factors, moved by 10% or more. Searching 26 crossings in all coordinates changed their barriers by about 20% of their mean, and lowered 5 by over 0.1 eV. In a small cell, VASP's HSE06 repeated 172 sums of the two relaxation energies to 0.3% of their mean in the wider gaps, and to 0.5% in the narrower. In one more it ended in another electronic state, and was 55% higher. A barrier that rests on an extended curve is rough. Searching 61 defects again, with three times the random moves, found a lower state at 7 of their 183 stable charges (4%).", "definitions": "Q is the mass-weighted distance along the straight line from the higher charge's minimum (x = 0) to the lower's (x = 1). A charge's relaxation energy is its energy at the other's structure above its own minimum. Its phonon energy is from the cell's curvature along Q about that minimum, and its Huang–Rhys factor counts the phonons in its relaxation. A barrier on the curves is the least classical energy at which the two states meet, with the carrier at its band's edge. Tunnelling or a crossing off the line can make a real activation energy far lower, and a repulsive centre's field adds to it. Marcus's is (released − λ)²/4λ, for the mean relaxation energy λ, where the two are within twofold. A capture is inverted if it releases more than the final charge's relaxation energy. Light's energies are vertical ones, between the level and that band's edge. They're given where they lie in the gap and both charges keep the carrier on the defect, and don't show that it glows. A width is at half height, for a Gaussian. It takes one vibration along the line for all those in the cell, and so is narrower than they would give wherever soft and stiff ones both take part. A cross-section is for direct capture by many phonons alone, into one final structure, and is the coefficient over √(3kT/m), with the density-of-states mass. It leaves out capture through excited or hydrogen-like states, other vibrations, Auger capture and light, so a real one can be far larger. The carrier is taken to be in its band, though many oxides trap holes by themselves. A host's atom between the sites, with an empty site beside it, has sometimes just swung aside by about 1 Å, with its bonds whole. A small v is a vacancy.", "notes_with_values_in_HSE06_unless_they_name_another_method": ["Some of these results are doubtful; see the notes after them."], "band_gap_eV": {"HSE06": 2.26, "DD-r²SCAN": 2.35, "HISS": 2.54, "r²SCAN": 1.85}, "level_above_valence_band_eV": {"HSE06": 0.82, "DD-r²SCAN": 0.89, "HISS": 1.08, "r²SCAN": 0.64}, "distance_between_the_minima_u½Å": {"HSE06": 2.63, "DD-r²SCAN": 2.61, "HISS": 2.96, "r²SCAN": 2.19}, "longest_move_of_an_atom_Å": {"HSE06": 0.22, "DD-r²SCAN": 0.23, "HISS": 0.29, "r²SCAN": 0.12}, "part_of_each_relaxation_energy_from_ions_beyond_the_cell_eV": 0.02, "states": [{"charge": -1, "net_spin_μB": 2, "structure_in_HSE06": "A 4-fold site of Ga is empty.", "relaxation_energy_eV": {"HSE06": 0.19, "DD-r²SCAN": 0.19, "HISS": 0.28, "r²SCAN": 0.14}, "phonon_energy_meV": {"HSE06": 15, "DD-r²SCAN": 15, "HISS": 17, "r²SCAN": 14}, "Huang_Rhys_factor": {"HSE06": 11.0, "DD-r²SCAN": 11.0, "HISS": 16.0, "r²SCAN": 8.8}}, {"charge": -2, "net_spin_μB": 1, "structure_in_HSE06": "A 4-fold site of Ga is empty.", "relaxation_energy_eV": {"HSE06": 0.23, "DD-r²SCAN": 0.23, "HISS": 0.36, "r²SCAN": 0.15}, "phonon_energy_meV": {"HSE06": 17, "DD-r²SCAN": 17, "HISS": 18, "r²SCAN": 16}, "Huang_Rhys_factor": {"HSE06": 13.0, "DD-r²SCAN": 13.0, "HISS": 19.0, "r²SCAN": 8.5}}], "electron_capture": {"reaction": "v_Ga(-1) + e⁻ → v_Ga(-2)", "centre": "repulsive", "energy_released_eV": {"HSE06": 1.44, "DD-r²SCAN": 1.47, "HISS": 1.46, "r²SCAN": 1.2}, "barrier_rests_on_an_extended_curve_in": "HSE06, DD-r²SCAN, HISS and r²SCAN", "barrier_on_the_curves_eV": {"HSE06": "1.6 to over 2.5, by where the extension begins", "DD-r²SCAN": "1.8 to over 2.5, by where the extension begins", "r²SCAN": "1.6 to over 2.5, by where the extension begins"}, "Marcus's_barrier_eV": {"HSE06": 1.76, "DD-r²SCAN": 1.88, "HISS": 1.0, "r²SCAN": 1.89}, "emitted_light_eV": {"HSE06": 1.2, "DD-r²SCAN": 1.23, "HISS": 1.1, "r²SCAN": 1.05}, "its_width_at_0_K_eV": {"HISS": 0.2}, "absorbed_light_that_frees_the_carrier_eV": {"HSE06": 1.63, "DD-r²SCAN": 1.66, "HISS": 1.75, "r²SCAN": 1.34}, "direct_multiphonon_cross_section_at_300_K_cm²": {"HISS": "under 1e-24"}, "in_HSE06": {"coupling_eV_per_u½Å": 0.007, "coupling_taken_at": "v_Ga(-2)", "Sommerfeld_factor_at_300_K": 0.027}}, "hole_capture": {"reaction": "v_Ga(-2) + h⁺ → v_Ga(-1)", "centre": "attractive", "energy_released_eV": {"HSE06": 0.82, "DD-r²SCAN": 0.89, "HISS": 1.08, "r²SCAN": 0.64}, "barrier_rests_on_an_extended_curve_in": "HSE06, DD-r²SCAN, HISS and r²SCAN", "barrier_on_the_curves_eV": {"DD-r²SCAN": "0.8 to 1.2, by where the extension begins", "HISS": "0.5 to 1.5, by where the extension begins"}, "Marcus's_barrier_eV": {"HSE06": 0.44, "DD-r²SCAN": 0.54, "HISS": 0.44, "r²SCAN": 0.42}, "emitted_light_eV": {"HSE06": 0.63, "DD-r²SCAN": 0.7, "HISS": 0.79, "r²SCAN": 0.5}, "its_width_at_0_K_eV": {"HSE06": 0.12, "DD-r²SCAN": 0.12, "r²SCAN": 0.12}, "absorbed_light_that_frees_the_carrier_eV": {"HSE06": 1.06, "DD-r²SCAN": 1.12, "HISS": 1.44, "r²SCAN": 0.8}, "doubts_on_the_cross_section": "In HSE06 the capture releases over three times its relaxation energy, where one vibration gives far too little, and other routes usually take over. The coupling is that of one of several orbitals of nearly the same energy, so the carrier's own may differ. An attractive centre often captures much faster through its hydrogen-like states.", "direct_multiphonon_cross_section_at_300_K_cm²": {"HSE06": 1.6e-21, "r²SCAN": 6.7e-19}, "in_HSE06": {"coupling_eV_per_u½Å": 0.03, "coupling_taken_at": "v_Ga(-2)", "Sommerfeld_factor_at_300_K": 14.0, "coefficient_at_300_K_cm³_per_s": 2.2e-14, "cross_section_cm²": {"150 K": 2.3e-23, "450 K": 4.8e-20}, "its_activation_energy_near_300_K_eV": 0.2}}, "agreement_between_methods": {"the_level_lies": {"in the gap's lower half": "HSE06, DD-r²SCAN, HISS and r²SCAN"}, "the_electron's_capture_is": {"inverted": "HSE06, DD-r²SCAN, HISS and r²SCAN"}, "the_hole's_capture_is": {"inverted": "HSE06, DD-r²SCAN, HISS and r²SCAN"}, "range_of_λ_among_the_hybrids_as_percent_of_its_mean": 46}, "atoms_in_HSE06": {"orbital_that_takes_the_carrier": "By Löwdin's projections at x = 0.5 and one k-point, which can make like atoms differ, it has 40% on P4 (mostly p) and 16% on P2 (mostly p), and 9% on the half of the atoms that is furthest from the defect.", "bonds_and_near_distances_that_change_most_Å_from_-1_to_-2": ["P4–P3 3.847 → 3.650", "P4–P1 3.652 → 3.500", "P2–P4 3.643 → 3.519", "Ga2–P4 2.358 → 2.315", "P2–Ga1 2.348 → 2.315", "Ga4–P4 2.349 → 2.317", "Ga2–P5 2.354 → 2.386", "Ga4–P7 2.355 → 2.387", "Ga2–P6 2.359 → 2.388"], "shortest_distances_between_a_vacancy's_neighbours_Å": ["P–P 3.54 → 3.50 (3.86 in the perfect crystal)", "P–P 3.65 → 3.50 (3.86 in the perfect crystal)", "P–P 3.64 → 3.52 (3.86 in the perfect crystal)", "P–P 3.64 → 3.65 (3.86 in the perfect crystal)", "P–P 3.65 → 3.65 (3.86 in the perfect crystal)", "P–P 3.85 → 3.65 (3.86 in the perfect crystal)"], "columns": "atom | place at x = 0, in Å from the defect's middle | move to x = 1, in Å | moments at x = 0 and 1, in μB | Bader charges likewise", "nearest_atoms": ["P1 | -1.25 1.25 -1.19 | -0.01 -0.03 -0.02 | 0.05 0.02 | -0.85 -0.83", "P2 | 1.26 -1.26 -1.18 | -0.05 -0.01 -0.04 | 0.17 0.04 | -0.82 -0.83", "P3 | -1.35 -1.37 1.35 | -0.01 0.00 0.01 | 0.53 0.56 | -0.70 -0.68", "P4 | 1.37 1.35 1.36 | -0.16 -0.13 -0.09 | 0.53 0.04 | -0.70 -0.83", "Ga1 | 0.05 -2.65 -2.64 | 0.03 -0.02 -0.04 | 0.02 0.00 | 0.95 0.94", "Ga2 | -0.03 2.71 2.69 | 0.11 -0.03 -0.02 | 0.03 0.00 | 0.96 0.94", "Ga3 | 2.71 2.71 -0.03 | -0.07 -0.07 0.10 | 0.03 0.01 | 0.96 0.94", "Ga4 | 2.72 -0.02 2.70 | -0.05 0.10 -0.04 | 0.03 0.00 | 0.96 0.94", "P5 | -1.39 4.08 1.34 | 0.03 -0.02 0.02 | 0.00 0.00 | -0.97 -0.98", "P6 | -1.36 1.36 4.08 | 0.02 0.02 0.00 | 0.00 0.00 | -0.97 -0.97", "P7 | 4.09 -1.38 1.35 | -0.03 0.03 0.01 | 0.00 0.00 | -0.97 -0.98"]}, "curves_in_HSE06": {"columns": "x | Q in u½Å | the cell's energy in eV above its own minimum, of v_Ga(-1) | of v_Ga(-2). Brackets mark a point that the curve leaves out, as one charge's electrons are changing their state there or before it, and a dash one that wasn't obtained.", "points": ["-3.42 | -9.00 | 2.582 | –", "-2.51 | -6.60 | 1.394 | –", "-1.68 | -4.41 | 0.612 | –", "-0.87 | -2.28 | 0.158 | (0.413)", "0.00 | 0.00 | 0.000 | (0.211)", "0.25 | 0.66 | 0.012 | 0.130", "0.50 | 1.32 | 0.045 | 0.059", "0.75 | 1.97 | 0.098 | 0.015", "1.00 | 2.63 | 0.166 | 0.000", "1.77 | 4.64 | (0.421) | 0.143", "2.56 | 6.75 | – | 0.602", "3.38 | 8.90 | – | 1.395", "4.26 | 11.21 | – | 2.571"]}, "host_crystal": {"primitive_cell_Å": ["2.7260 -2.7260 0.0000", "-2.7260 0.0000 -2.7260", "2.7260 2.7260 0.0000"], "supercell_matrix": [[-3, -6, -3], [-3, 0, 3], [-3, 0, -3]], "nearest_image_Å": 16.4, "means_over_directions_in_r²SCAN": {"optical_permittivity": 9.38, "static_permittivity": 11.4, "mean_longitudinal_optical_phonon_meV": 49}, "masses_of_one_band_and_valley_in_HSE06": {"electron": {"density_of_states": 0.38, "harmonic_mean": 0.3}, "hole": {"density_of_states": 0.66, "harmonic_mean": 0.23}}}, "notes_on_the_results": {"notes_with_values_in_HSE06_unless_they_name_another_method": ["In HSE06, DD-r²SCAN and r²SCAN the range of the electron's barrier includes an extension from a point at which two orbitals seem to mix, which tends to be too high.", "In HSE06, DD-r²SCAN and HISS the carrier changes its orbital on the defect between the minima. The curves keep to one orbital, so barriers beyond that change are less sure.", "In HISS the range of the hole's barrier includes an extension from a point at which two orbitals seem to mix, which tends to be too high.", "In r²SCAN the curves leave out one or more points at or between the minima, from where the energy or slope breaks from their trend, so barriers beyond that are less sure.", "In this host bonds that should be equal can come out slightly unequal. "]}, "run_times": ["HSE06 relaxation and search for lower electronic states in our DFT code, 3 runs (215 atoms): 31 to 51 s each on one H100.", "HSE06 in our DFT code: both charges' relaxations, the points of both curves, and the searches for lower electronic states (215 atoms): 273 s on one H100.", "HSE06 relaxation of the perfect supercell, and band edges in the primitive cell, in our DFT code (216 atoms): 12 s on one H100.", "HSE06 electron–phonon couplings with the band edges in our DFT code (215 atoms): 298 s on one H100.", "DD-r²SCAN in our DFT code: both charges' relaxations, the points of both curves, and the searches for lower electronic states (215 atoms): 360 s on one H100.", "DD-r²SCAN relaxation of the perfect supercell, and band edges in the primitive cell, in our DFT code (216 atoms): 23 s on one H200.", "HISS in our DFT code: both charges' relaxations, the points of both curves, and the searches for lower electronic states (215 atoms): 310 s on one H100.", "HISS relaxation of the perfect supercell, and band edges in the primitive cell, in our DFT code (216 atoms): 26 s on one H100.", "r²SCAN in our DFT code: both charges' relaxations, the points of both curves, and the searches for lower electronic states (215 atoms): 2,162 s on 32 vCPUs (Intel Xeon).", "r²SCAN relaxation of the perfect supercell, and band edges in the primitive cell, in our DFT code (216 atoms): 112 s on 32 vCPUs (Intel Xeon)."]}